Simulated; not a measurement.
{"material": "amorphous Ca₂Ta₂O₇ on 4H-SiC", "family": "amorphous insulators on GaN and silicon carbide", "design": {"channel": "4H-SiC", "host": "Ta", "guest": "Ca", "share": 0.5, "nitrogen": 0}, "what": "one cell of amorphous Ca₂Ta₂O₇", "formula": "Ca18Ta18O63", "method": "Quenched from the melt with the learned potential PET-MAD, which also gave the vibrations, and relaxed with its cell in r²SCAN (our DFT code). The gap with vibrations is from one snapshot, so its difference from the gap at rest is noisy. A gap is at Γ. It passes over one filled level for every 20 anions, and up to as many empty ones that are spread over fewer than ten atoms. The optical permittivity is from r²SCAN in VASP.", "check_against_measurements": {"summary": "Barriers for holes were compared with 18 photoemission values from three groups, mostly of simple oxides on GaN. A change of insulator within one group's values was 0.63 eV off, against 1.03 eV for predicting no change, but among the metal oxides alone it was hardly better than predicting no change. Barriers for electrons failed the same check (1.6 eV off, no better than no change), and oxynitrides, the interface's own dipole and the other properties are unchecked.", "properties": {"barrier for holes": {"bar": "missed, with an error in a change of 0.63 eV, where 0.5 was allowed and predicting no change gives 1.03", "least_change_taken_as_resolved": "0.65 eV"}}, "failed": {"barrier for electrons": "an error in a change of 1.63 eV, against a bar of 0.50 and 1.60 for predicting no change"}}, "known_limit": "Against 12 measured cases on GaN and SiC, ten of this method's conduction edges were within about 0.8 eV, as often high as low. MgO's was about 3 eV too low, and that of an oxide of Al and Ti 1.5 eV too high. So a change in the barrier for electrons between insulators was no better than predicting none.", "caveats": ["By our own rule, a cell is partly crystallised if its cations' strongest Bragg peak is over half a perfect crystal's. Glassy ones have 0.15 to 0.4 of it, and some lie between.", "The hybrid's gaps of these glasses can miss those of real films by about 2 eV either way. Silica's is 9.9 eV against a measured 8.9 (Afanas'ev and Stesmans, 2000), and MgO's barriers on GaN are 2.3 eV for holes and 0.1 for electrons, against a measured 1.2 and 2.8 (Supardan and colleagues, 2019)."], "quench_ps": 14.1, "partly_crystallised": false, "density_g_cm3": 5.513, "optical_permittivity_zz": 3.334, "gap_ev": {"r2scan": 4.427, "hse06": 5.511, "dielectric_dependent_pbe0": 6.891, "dielectric_dependent_pbe0_with_vibrations": 6.388}, "cations": {"Ca": {"anions_around": 6.333, "median_bond_angstrom": 2.396}, "Ta": {"anions_around": 5.667, "median_bond_angstrom": 1.953}}, "largest_force_left_ev_angstrom": 0.048, "structure_from_learned_potential": {"lattice_angstrom": [[11.559, 0.0, 0.0], [0.0, 11.559, 0.0], [0.0, 0.0, 11.559]], "sites_fractional": [["Ta", 0.1249, 0.8496, 0.8377], ["Ta", 0.7088, 0.5242, 0.6638], ["O", 0.8454, 0.4042, 0.6383], ["Ca", 0.3975, 0.3659, 0.5524], ["Ca", 0.8292, 0.3078, 0.1847], ["O", 0.8454, 0.1119, 0.843], ["Ta", 0.8942, 0.0615, 0.4523], ["Ca", 0.4988, 0.0262, 0.8009], ["O", 0.06, 0.6292, 0.5216], ["O", 0.2212, 0.1121, 0.1875], ["Ta", 0.3566, 0.1463, 0.3005], ["O", 0.7479, 0.5736, 0.5122], ["O", 0.2448, 0.2851, 0.3274], ["Ca", 0.751, 0.9821, 0.2214], ["O", 0.2897, 0.2121, 0.6344], ["O", 0.4842, 0.4426, 0.3948], ["O", 0.8334, 0.1909, 0.5725], ["Ta", 0.2173, 0.6813, 0.4569], ["O", 0.302, 0.0189, 0.3803], ["O", 0.5931, 0.1229, 0.6422], ["Ca", 0.7242, 0.2432, 0.7412], ["Ta", 0.844, 0.3242, 0.4722], ["O", 0.791, 0.4912, 0.0993], ["O", 0.791, 0.6548, 0.9253], ["O", 0.2595, 0.8232, 0.9166], ["O", 0.8938, 0.2225, 0.3587], ["O", 0.3682, 0.2893, 0.1415], ["O", 0.6045, 0.854, 0.2142], ["Ca", 0.9893, 0.8025, 0.5869], ["O", 0.4593, 0.1954, 0.4339], ["Ta", 0.8317, 0.4621, 0.9482], ["O", 0.9288, 0.8435, 0.7893], ["Ca", 0.5224, 0.2008, 0.0623], ["O", 0.6181, 0.651, 0.7117], ["Ca", 0.9636, 0.0484, 0.7104], ["Ta", 0.6146, 0.5352, 0.4049], ["Ta", 0.9899, 0.5053, 0.6031], ["Ta", 0.3287, 0.3979, 0.0038], ["O", 0.0255, 0.7565, 0.9722], ["Ca", 0.2727, 0.9987, 0.0279], ["O", 0.2708, 0.5285, 0.4924], ["O", 0.3397, 0.7615, 0.5329], ["Ta", 0.4726, 0.7187, 0.6347], ["Ta", 0.2389, 0.2238, 0.7857], ["Ca", 0.2347, 0.0208, 0.5623], ["Ta", 0.9808, 0.8905, 0.0714], ["O", 0.1167, 0.8777, 0.1538], ["O", 0.7129, 0.0749, 0.4016], ["O", 0.5972, 0.4199, 0.6199], ["O", 0.8635, 0.8127, 0.1435], ["O", 0.6241, 0.1577, 0.8925], ["O", 0.7234, 0.3875, 0.3845], ["O", 0.0947, 0.6975, 0.7672], ["O", 0.3769, 0.8419, 0.147], ["O", 0.8998, 0.0371, 0.0664], ["O", 0.4816, 0.8547, 0.711], ["Ta", 0.9243, 0.6887, 0.8441], ["Ca", 0.2232, 0.556, 0.7954], ["O", 0.4772, 0.0861, 0.2199], ["O", 0.9794, 0.4167, 0.4625], ["Ta", 0.7484, 0.087, 0.9741], ["O", 0.0194, 0.2676, 0.1541], ["O", 0.315, 0.0978, 0.8457], ["O", 0.7145, 0.4554, 0.8286], ["O", 0.0836, 0.1904, 0.7816], ["O", 0.1343, 0.9301, 0.6985], ["O", 0.2653, 0.6721, 0.3025], ["O", 0.0511, 0.0749, 0.4952], ["O", 0.4649, 0.0001, 0.9926], ["O", 0.3168, 0.5603, 0.9767], ["O", 0.5389, 0.6678, 0.4823], ["O", 0.102, 0.4437, 0.687], ["O", 0.3947, 0.6134, 0.727], ["O", 0.1337, 0.829, 0.4553], ["O", 0.6265, 0.6008, 0.2658], ["O", 0.7118, 0.1645, 0.1169], ["O", 0.8858, 0.6172, 0.6929], ["Ca", 0.3177, 0.4728, 0.3059], ["Ca", 0.2395, 0.7118, 0.0964], ["O", 0.0752, 0.9773, 0.9363], ["O", 0.8645, 0.949, 0.563], ["O", 0.5519, 0.7281, 0.0036], ["O", 0.9212, 0.9798, 0.3164], ["Ca", 0.0094, 0.1819, 0.9639], ["O", 0.5117, 0.9459, 0.4799], ["Ca", 0.7215, 0.6824, 0.1179], ["Ca", 0.5166, 0.5764, 0.8883], ["Ta", 0.5211, 0.8686, 0.0744], ["Ca", 0.1181, 0.9726, 0.3218], ["O", 0.9746, 0.5263, 0.9], ["O", 0.8547, 0.3055, 0.9694], ["O", 0.6858, 0.9427, 0.0051], ["O", 0.4868, 0.395, 0.9806], ["Ca", 0.4515, 0.8199, 0.3436], ["O", 0.2003, 0.2623, 0.9952], ["O", 0.2123, 0.4421, 0.1399], ["Ta", 0.1767, 0.2788, 0.1686], ["Ta", 0.5754, 0.087, 0.4876], ["O", 0.3003, 0.3739, 0.8336]]}, "structure_after_r2scan": {"lattice_angstrom": [[11.745, 0.317, 0.005], [0.317, 10.963, 0.332], [0.005, 0.332, 11.685]], "sites_fractional": [["Ta", 0.127, 0.8446, 0.8458], ["Ta", 0.7205, 0.5427, 0.6612], ["O", 0.853, 0.404, 0.6595], ["Ca", 0.4246, 0.3544, 0.5718], ["Ca", 0.8115, 0.2967, 0.1992], ["O", 0.8372, 0.1044, 0.8369], ["Ta", 0.889, 0.0703, 0.4507], ["Ca", 0.4772, 0.0534, 0.7963], ["O", 0.0785, 0.6182, 0.5457], ["O", 0.2068, 0.1139, 0.1843], ["Ta", 0.3441, 0.1395, 0.2873], ["O", 0.7657, 0.5459, 0.4996], ["O", 0.2282, 0.2879, 0.3171], ["Ca", 0.7512, 0.9731, 0.2224], ["O", 0.2941, 0.2029, 0.6311], ["O", 0.4822, 0.4469, 0.4094], ["O", 0.8188, 0.2008, 0.571], ["Ta", 0.2292, 0.6693, 0.4698], ["O", 0.2992, 0.0065, 0.3789], ["O", 0.5722, 0.1546, 0.6228], ["Ca", 0.7127, 0.2481, 0.7343], ["Ta", 0.8375, 0.3491, 0.4822], ["O", 0.7831, 0.4819, 0.0986], ["O", 0.8018, 0.659, 0.9296], ["O", 0.2604, 0.8198, 0.9253], ["O", 0.8992, 0.2465, 0.3719], ["O", 0.362, 0.2831, 0.1456], ["O", 0.6064, 0.8466, 0.2118], ["Ca", 0.9941, 0.805, 0.5905], ["O", 0.4509, 0.1946, 0.4081], ["Ta", 0.8191, 0.4572, 0.9482], ["O", 0.9395, 0.8451, 0.7896], ["Ca", 0.5179, 0.1906, 0.0632], ["O", 0.6461, 0.6969, 0.6801], ["Ca", 0.961, 0.0537, 0.704], ["Ta", 0.6123, 0.5342, 0.4014], ["Ta", 0.0035, 0.4907, 0.6261], ["Ta", 0.3238, 0.3994, 0.9937], ["O", 0.0265, 0.7447, 0.9816], ["Ca", 0.2677, 0.9981, 0.0266], ["O", 0.2936, 0.5298, 0.5545], ["O", 0.3511, 0.7693, 0.5192], ["Ta", 0.4895, 0.7533, 0.6205], ["Ta", 0.2223, 0.2354, 0.7675], ["Ca", 0.2682, 0.9731, 0.5701], ["Ta", 0.9825, 0.8818, 0.0795], ["O", 0.1147, 0.8675, 0.1644], ["O", 0.7078, 0.09, 0.3917], ["O", 0.6099, 0.4363, 0.6269], ["O", 0.8703, 0.8018, 0.1574], ["O", 0.617, 0.165, 0.8884], ["O", 0.713, 0.3803, 0.3766], ["O", 0.1043, 0.6799, 0.7889], ["O", 0.3796, 0.8263, 0.1439], ["O", 0.8967, 0.0372, 0.0669], ["O", 0.4426, 0.8954, 0.6897], ["Ta", 0.9358, 0.6819, 0.8492], ["Ca", 0.2576, 0.5583, 0.7517], ["O", 0.4597, 0.0568, 0.2129], ["O", 0.9863, 0.417, 0.4868], ["Ta", 0.7461, 0.0934, 0.9719], ["O", 0.006, 0.288, 0.1475], ["O", 0.2943, 0.1066, 0.8515], ["O", 0.704, 0.4783, 0.8279], ["O", 0.0727, 0.1899, 0.7775], ["O", 0.1394, 0.9238, 0.7026], ["O", 0.2623, 0.6412, 0.3184], ["O", 0.04, 0.0674, 0.4988], ["O", 0.4591, 0.0047, 0.9857], ["O", 0.3183, 0.5665, 0.9526], ["O", 0.5535, 0.6799, 0.4736], ["O", 0.1225, 0.4138, 0.7042], ["O", 0.4313, 0.638, 0.7211], ["O", 0.1424, 0.8241, 0.467], ["O", 0.6124, 0.593, 0.2563], ["O", 0.7009, 0.161, 0.1188], ["O", 0.8949, 0.6232, 0.6936], ["Ca", 0.3383, 0.4479, 0.2899], ["Ca", 0.2382, 0.6934, 0.0988], ["O", 0.0716, 0.9743, 0.9418], ["O", 0.8537, 0.9503, 0.5626], ["O", 0.5607, 0.7257, 0.0027], ["O", 0.9184, 0.9902, 0.3168], ["Ca", 0.0027, 0.1847, 0.9571], ["O", 0.5291, 0.9371, 0.4839], ["Ca", 0.7264, 0.6821, 0.1197], ["Ca", 0.5172, 0.5776, 0.8935], ["Ta", 0.5201, 0.8667, 0.0749], ["Ca", 0.1133, 0.9747, 0.3277], ["O", 0.965, 0.4971, 0.8968], ["O", 0.8273, 0.2874, 0.9646], ["O", 0.6857, 0.9431, 0.0123], ["O", 0.4816, 0.3901, 0.9857], ["Ca", 0.4515, 0.8348, 0.3364], ["O", 0.1906, 0.278, 0.9967], ["O", 0.2159, 0.4616, 0.129], ["Ta", 0.1598, 0.2936, 0.1613], ["Ta", 0.5733, 0.0936, 0.4769], ["O", 0.3135, 0.3664, 0.8274]]}, "run_times": ["r²SCAN and HSE06 on the channel's crystal in our DFT code (8 atoms): 8 s on 16 vCPUs (Intel Xeon).", "melt, quench and vibrations of the glass with PET-MAD, 6 runs (99 atoms): 1,443 to 1,589 s each on 4 vCPUs (AMD EPYC).", "r²SCAN relaxation of the glass in our DFT code, 6 runs (99 atoms): 167 to 569 s each on 16 vCPUs (AMD EPYC, Intel Xeon).", "levels of the glass in our DFT code, once with HSE06 and twice with dielectric-dependent PBE0, 6 runs (99 atoms): 236 to 443 s each on 16 vCPUs (AMD EPYC, Intel Xeon).", "melt and quench of the insulator on the channel with PET-MAD, 10 runs (279 atoms): 1,014 to 1,461 s each on 16 vCPUs (AMD EPYC).", "r²SCAN relaxation of the stack in our DFT code, 10 runs (375 atoms): 269 to 430 s each on 16 vCPUs (AMD EPYC, Intel Xeon)."]}